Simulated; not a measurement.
{"film": "amorphous InGaZnO₄ of low density (5.24 g/cm³)", "defect": "one added H", "method": "Plane-wave PAW DFT in VASP 6.6.1, with the potentials In_d, Ga_d_GW, Zn, O and H, at 450 eV, in a periodic amorphous cell of about 72 metal atoms, made self-consistent at the one k-point (¼, ¼, ¼). Each run begins with a rough one in PBEsol, which in a charged cell gives a BRMIX warning, as it starts from neutral atoms. Every run is a single point at a structure that r²SCAN relaxed in our DFT code, in a cell that a learned potential had quenched. A defect's structure is a minimum from a search about one site. It needn't be the lowest there, nor its charge the stable one. The cell has one defect for about 100 O, and a uniform background cancels any charge. Its O are matched to the perfect film's by the least movement, which also names any vacant site, and a distance from the defect is from the nearest of that site and its H. r²SCAN and LAK are meta-GGAs, and HSE06 is a screened hybrid. A quadrupole coupling, as NMR sees it, is C_Q = eQV_zz/h, where V_zz is the largest principal value in size of the electric field gradient at the nucleus, with the atoms at rest and no spin. η is that tensor's asymmetry, from 0 to 1, and near 1 the sign of C_Q means little. Q is 2.85783 for ²H, −25.58 for ¹⁷O, 772 for ¹¹⁵In, 107 for ⁷¹Ga and 122 for ⁶⁷Zn, in mb (Pyykkö, Mol. Phys. 116, 1328, 2018), the last good to 8%. The cores are frozen, so their polarisation is left out. The atoms described are any H, any hydroxyl's O, the nearest metal to any H on metal and, where electrons are trapped, the nearby metal or pair of metals whose spheres gain most s electrons in r²SCAN. Beside an H, those must also match the metals that hold the electrons in our DFT code. If that leaves no O or no metal, the most changed one is added, which is that within 4 Å whose 1s level the defect moves most, up or down. In, Ga and Zn count as bonded to O within 2.65, 2.35 and 2.5 Å, and to H within 2.45, 2.2 and 2.25, and H to O within 1.3.", "film's_making": "The film is modelled by 8 cubic, periodic and stoichiometric cells of 168 atoms, with no surface and no hydrogen of their own. A learned potential cooled each from a melt, at 10 K/ps from 1,900 to 700 K, in a swollen box that it then released, which left it less dense, with wider voids. r²SCAN relaxed the cells to zero pressure, though a cube keeps a shear stress of about 1 GPa, and aged them: it put a vacancy (neutral, and +2) or a proton at each O, or a hydride beside each metal atom, relaxed, undid that and relaxed again, and kept any form that was over 0.04 eV lower with no O–O or metal–metal bond. A wider search can still find lower ones. A sputtered or ALD film isn't made so, and its structure may differ.", "known_errors": "Against PySCF's r²SCAN with all electrons in 11 small molecules, the gradients at In, Ga and Zn were on average 10 to 12% too small with the usual potentials, and 2 to 4% with semicore ones, which free the next s and p shells. With either they were about 4% too small at O, and 3% too large at H. In four cells of amorphous InGaZnO₄, semicore potentials raised In's by 10%, Ga's by 9% and Zn's by 4%. No value here is corrected for that. In five defects' cells with the usual potentials, a cutoff of 600 eV or four k-points moved an element's in r²SCAN by under 1% on average. No larger cell was tried, and no second code has repeated a film.", "lab_check": "Against seven measured couplings of Zn, Ga and O in crystalline oxides and hydroxides, r²SCAN's median miss was 20%, which misses our bar of 15%, LAK's 20% and HSE06's 18%. r²SCAN's were 20 to 26% too small at three Ga, 43% at the one Zn, and up to 17% too large at three O. With semicore potentials, which we tried afterwards, its median miss was 18%. We found none at In or H, or in a film.", "series": "Quadrupole couplings: added H atoms in amorphous InGaZnO₄ of low density (5.24 g/cm³)", "cell": {"name": "cell 5, site 109", "atoms_with_no_defect": "In24 Ga24 Zn24 O96", "side_Å": 13.19, "film's_density_g/cm³": 5.24}, "charge": "−1", "hydrogen_is": "a hydroxyl", "atoms_within_4_Å_of_the_defect_or_described_below,_by_their_numbers_in_this_cell,_xyz_in_Å": "H 168: 0.00 0.00 0.00; O 147: -0.97 0.00 0.11; O 141: 1.66 1.51 -0.41; O 87: 0.75 0.15 2.24; Zn 67: -1.46 1.94 0.20; Ga 33: 1.38 1.66 1.45; In 1: -1.14 -0.84 2.23; In 19: -1.80 -1.73 -1.07; O 125: 2.50 -1.36 -0.41; Ga 45: 2.51 0.16 -1.39; O 145: -1.50 -2.47 0.90; O 109: -0.07 2.83 1.30; O 119: -1.33 2.23 -1.78; Zn 54: 0.58 2.67 -1.72; O 135: 0.16 -2.75 -1.73; O 132: 1.54 -0.17 -2.95; Zn 61: 1.42 -3.02 -0.27; O 95: -1.45 -0.74 -3.08; Zn 71: 0.39 -1.65 -3.31; O 139: -3.55 -0.55 -1.23; O 114: -3.19 1.98 1.07; In 5: -2.74 0.84 -2.76", "about_this_form": ["Its H is bonded as at charge +1, and metals nearby trap the two further electrons. Except in Ga-rich films with no In, such forms nearly always lie over their site's form at +1 in HSE06, even with the Fermi level at the conduction edge."], "nuclei": [{"nucleus": "²H of atom 168", "is": "a hydroxyl's H", "neighbours_(and_how_many_O_each_metal_has)": "nearest O at 0.972 and 2.28 Å; its O has Zn at 2.01 Å (4 O), In at 2.26 Å (6 O), In at 2.29 Å (3 O)", "C_Q_MHz": {"r²SCAN": 0.28, "LAK": 0.281, "HSE06": 0.282}, "η": {"r²SCAN": 0.04, "LAK": 0.04, "HSE06": 0.04}}, {"nucleus": "¹⁷O of atom 147", "is": "a hydroxyl's O", "neighbours_(and_how_many_O_each_metal_has)": "Zn at 2.01 Å (4 O), In at 2.26 Å (6 O), In at 2.29 Å (3 O); H at 0.972 Å", "from_the_defect_Å": 0.97, "in_the_perfect_film": "Zn at 1.90 Å (4 O), In at 2.09 Å (5 O), In at 2.09 Å (5 O)", "moved_from_there_Å": 0.53, "in_the_perfect_film_in_r²SCAN": {"C_Q_MHz": 4.5, "η": 0.5}, "C_Q_MHz": {"r²SCAN": -6.15, "LAK": -6.51, "HSE06": -6.12}, "η": {"r²SCAN": 0.43, "LAK": 0.39, "HSE06": 0.44}}, {"nucleus": "¹¹⁵In of atom 1", "is": "a metal with a share of the trapped electrons", "neighbours": "O at 2.13, 2.14 and 2.29 Å; nearest metal In at 2.92 Å", "from_the_defect_Å": 2.65, "in_the_perfect_film": "O at 2.09, 2.09, 2.11, 2.11 and 2.31 Å; nearest metal In at 3.08 Å", "moved_from_there_Å": 2.23, "s_electrons_gained_in_r²SCAN": 0.22, "in_the_perfect_film_in_r²SCAN": {"C_Q_MHz": -188, "η": 0.55}, "C_Q_MHz": {"r²SCAN": 479, "LAK": 473, "HSE06": 497}, "η": {"r²SCAN": 0.43, "LAK": 0.47, "HSE06": 0.45}}], "other_atoms_within_4_Å": {"columns": "the atom (and its neighbours), its distance from the defect in Å, C_Q in MHz in the perfect film in r²SCAN, the same here in r²SCAN, LAK and HSE06, and η here in r²SCAN", "rows": ["O 141 (Ga2Zn) 2.28 4.83 4.84 4.47 5.01 0.76", "O 87 (InGaZn) 2.37 4.21 4.95 4.47 5.20 0.87", "Zn 67 (4 O) 2.44 -20.4 12.6 12.9 13.0 0.81", "Ga 33 (4 O) 2.60 -12.3 11.0 11.0 11.4 0.92", "In 19 (6 O, was 5 O) 2.72 295 178 175 187 0.14", "O 125 (GaZn2, was InGaZn) 2.87 5.60 -3.78 -3.45 -4.00 0.98", "Ga 45 (4 O) 2.88 13.0 12.4 12.4 12.9 0.90", "O 145 (In2Ga) 3.03 4.07 4.41 3.96 4.69 0.32", "O 109 (Ga2Zn) 3.11 4.43 4.54 4.27 4.64 0.29", "O 119 (InZn3) 3.15 -2.18 1.90 1.75 1.99 0.85", "Zn 54 (4 O) 3.23 -15.6 -12.9 -13.1 -13.4 0.78", "O 135 (InZn3, was Zn3) 3.25 -3.08 1.17 1.11 1.16 0.78", "O 132 (Ga2Zn) 3.33 5.51 4.99 4.57 5.20 0.64", "Zn 61 (4 O) 3.35 -13.0 51.1 52.4 51.2 0.03", "O 95 (In3Zn) 3.48 3.71 3.73 3.47 3.92 0.25", "Zn 71 (4 O) 3.72 20.4 25.3 25.9 25.9 0.29", "O 139 (In3) 3.80 -2.20 -2.91 -2.59 -3.16 0.65", "O 114 (InGaZn) 3.90 5.05 4.44 4.15 4.58 0.45", "In 5 (6 O) 3.98 -235 -274 -274 -289 0.25"]}, "run_times": ["r²SCAN ground state, with core levels and field gradients, in VASP, 2 runs (168 to 169 atoms): 744 to 764 s each on 16 vCPUs (AMD EPYC, Intel Xeon).", "LAK ground state, with core levels and field gradients, in VASP (169 atoms): 453 s on 16 vCPUs (AMD EPYC).", "HSE06 ground state, with core levels and field gradients, in VASP (169 atoms): 6,693 s on 16 vCPUs (AMD EPYC)."]}